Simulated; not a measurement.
{"formula": "Cs3NpO2Cl4", "space_group": "C2/c", "property": "surface energy and band edges", "of": {"face": "(0 0 1)", "terminations": ["half a plane of Cs, with CsOCl at 1.32 Å beneath it as cut", "half a plane of Cs, with CsOCl at 1.32 Å beneath it as cut"]}, "method": {"name": "r²SCAN+rVV10 on a slab, with HSE06 for the band edges that are marked so", "program": "dft", "known_error": "Magnets with a gap are untested, and on ten faces of other crystals ionisation energies were on average 0.8 eV too low in r²SCAN and 0.4 eV off in HSE06, and up to 1.7 and 1.1 too low."}, "notes": ["The slab was started in the crystal's magnetic order, and no other was tried at the face.", "Its f electrons can settle in other orbitals than the crystal's, which isn't checked directly. In our tests that moved a metal's surface energy by about 0.1 J/m², and made an oxide's far too high.", "The band edges are the crystal's own, and leave out the face's states in the gap, which either side may hold.", "The moments are sizes, for each element's outermost atoms, however deep those lie. Each is within a sphere whose radius is about 0.4 of its atom's shortest bond, so a change in that bond at the face changes the value by that alone.", "The cut leaves half of one plane on each side, and a face that ends in a whole plane can have very different values.", "The cut breaks 9.0 Cs–Cl (3.41 to 3.80 Å) and 5.4 Cs–O (3.03 to 3.13 Å) bonds per nm², for the two new faces together.", "The slab's two sides end in the same planes, but their atoms may lie differently, so its energy and stress are their means, and any pair of numbers has one for each.", "The slab's atoms weren't shaken in DFT, so any distortion that orders the orbitals at the face may have been missed. In our tests with a U on six faces whose ions have a choice of orbitals, shaking lowered two surface energies, by 12 and 23%.", "The slab is bare and stoichiometric. A learned potential (PET-OMat) chose its cut and starting positions, from which r²SCAN+rVV10 relaxed it, with its middle held. A reconstruction may have been missed.", "The remaining notes are on the crystal's structure and ground state.", "A partly filled 5f shell has several states in r²SCAN, and a calculation can end in one that is up to 0.1 eV per atom above the lowest, with another gap and another ranking of the magnetic orders.", "The ground state's moments on neptunium are the spins alone, without the orbital moments that spin–orbit coupling brings. The real moments on neptunium, and their order, may be quite different, or they may vanish.", "r²SCAN puts the filled 5f levels of neptunium too high and the empty ones too low, so the real gap may be much wider than r²SCAN's, as it was by 1.5 to 2 eV in our tests of three dioxides.", "With spin–orbit coupling a gap in r²SCAN+rVV10 is usually too narrow, so it needn't be nearer the real one than the gap without.", "r²SCAN+rVV10 can choose the wrong magnetic order, or give one to a crystal that really has none."], "caution": "Some of these results are doubtful; see the notes after them.", "structure": {"cell": {"a": 15.575, "b": 7.166, "c": 12.657, "beta": 117.57}, "sites": [["Cs", "4e", 0, 0.0741, 0.25], ["Cs", "8f", 0.1508, 0.3102, 0.6274], ["Np", "4c", 0.25, 0.25, 0], ["O", "8f", 0.1983, 0.1053, 0.8665], ["Cl", "8f", 0.0959, 0.1793, 0.0468], ["Cl", "8f", 0.1533, 0.4442, 0.3641]], "relaxed_in": "r²SCAN+rVV10", "starting_structure": "a measured one from the Crystallography Open Database", "slab": {"atoms": 80, "thickness_A": 22.4, "surface_cell": {"a": 8.57, "b": 13.27, "gamma": 101.2}}}, "values": {"mean_surface_energy_J_per_m2": 0.28, "ionisation_energy_eV": [3.93, 3.91], "electron_affinity_eV": [2.0, 1.98], "ionisation_energy_hse06_eV": [5.25, 5.23], "electron_affinity_hse06_eV": [1.18, 1.16], "filled_surface_states_above_valence_top_eV": 0.22, "mean_tensile_surface_stress_averaged_over_directions_N_per_m": 0.1, "outer_atoms_move_out_from_slab_middle_A": [{"Cs": -0.28}, {"Cs": -0.27}], "moment_within_spheres_of_topmost_atoms_μB": [{"Np": 1.52}, {"Np": 1.53}], "their_moment_within_spheres_in_the_crystal_μB": [{"Np": 1.54}, {"Np": 1.54}]}, "ground_state": {"method": "r²SCAN+rVV10", "program": "dft", "energy_above_hull_meV_per_atom": 11, "magnetic_order": "ferromagnetic", "kind_of_order_is_decided_in_this_method": false}, "notes_on_the_results": {"notes": ["The values leave out spin–orbit coupling, which takes the crystal's gap from 1.93 to 1.75 eV, and can move both band edges.", "Another cut of this face, which the learned potential puts about as low or lower, wasn't calculated to the end or failed a check.", "The remaining notes are on the crystal's structure and ground state.", "The magnetic order is undecided, since the lowest states are too close to rank with confidence. The spins lie 7.2 Å or more apart and hardly couple, so they would be paramagnetic at all but the lowest temperatures."]}, "run_times": {"this_property": ["The learned potential PET-OMat, first guess at the structure, which DFT may not use (20 atoms): 11 s on 4 vCPUs (AMD EPYC).", "The learned potential PET-OMat, screening and relaxations of candidate slabs, 4 runs: from 91 s (at most 96 atoms, 1 face) to 9.4 min (at most 96 atoms, 14 faces) on 16 vCPUs (AMD EPYC), summing to 18 min.", "r²SCAN+rVV10 relaxation in a fixed cell, 6 runs (spin-polarised, cell with vacuum): from 21 min (40 atoms, 4 k-points, 5 steps) to 77 min (80 atoms, 4 k-points, 8 steps) on 16 vCPUs (AMD EPYC), summing to 4.4 h.", "r²SCAN+rVV10 single point, 13 runs (spin-polarised): from 4.3 min (20 atoms, 24 k-points) to 58 min (40 atoms, 9 k-points, cell with vacuum) on 16 vCPUs (AMD EPYC), summing to 4.0 h.", "r²SCAN+rVV10 single point, 4 runs (spin-polarised): from 9.8 min (60 atoms, 6 k-points, cell with vacuum) to 3.7 h (40 atoms, 56 k-points, cell with vacuum) on 32 vCPUs, summing to 4.6 h.", "r²SCAN+rVV10 single point, with its SCF unconverged, 2 runs (spin-polarised, cell with vacuum): 24 min (60 atoms, 6 k-points) and 1.9 h (40 atoms, 56 k-points) on 16 vCPUs (AMD EPYC).", "r²SCAN+rVV10 single point with band energies, with its SCF unconverged (60 atoms, 6 k-points, bands at 17 k-points, spin-polarised, cell with vacuum): 28 min on 16 vCPUs (AMD EPYC).", "r²SCAN+rVV10 single point with band energies, 2 runs (60 atoms, 6 k-points, bands at 17 k-points, spin-polarised, cell with vacuum): 12 to 24 min each on 32 vCPUs.", "r²SCAN+rVV10 single point with band energies, 2 runs (spin-polarised): 3.1 min (20 atoms, 12 k-points, bands at 1 k-point) and 53 min (80 atoms, 6 k-points, bands at 17 k-points, cell with vacuum) on 16 vCPUs (AMD EPYC).", "HSE06 single point with band energies (20 atoms, 12 k-points, bands at 4 k-points, spin-polarised): 27 min on 16 vCPUs (AMD EPYC).", "HSE06 single point with band energies (20 atoms, 12 k-points, bands at 4 k-points, spin-polarised): 6.0 min on 32 vCPUs (AMD EPYC).", "PBEsol+U single point, 3 runs (20 atoms, 4 k-points, spin-polarised): 17 s to 2.0 min each on 4 vCPUs (AMD EPYC), summing to 2.7 min.", "PBEsol+U search for the lowest filling of the orbitals (20 atoms, 4 k-points, spin-polarised, light settings): 3.5 min on 4 vCPUs (AMD EPYC).", "HSE06 single point, unfinished (40 atoms, 4 k-points, spin-polarised, cell with vacuum): 5.0 h on 16 vCPUs (AMD EPYC).", "HSE06 single point, with its SCF unconverged, 2 runs (40 atoms, 2 k-points, spin-polarised, cell with vacuum): 4.8 to 6.3 min each on 16 vCPUs (AMD EPYC).", "HSE06 single point, 2 runs (40 atoms, 2 k-points, spin-polarised, cell with vacuum): 4.5 to 4.7 h each on 16 vCPUs.", "Together these used 602 vCPU-hours.", "These runs were for 4 cuts of its faces together."]}}